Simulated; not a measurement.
{"formula": "Cu3(PO4)2·H2O", "space_group": "C2/c", "property": "relaxed structure and formation energy", "method": {"name": "r²SCAN", "program": "dft", "known_error": "On oxides and halides in our tests, it missed measured formation enthalpies by 0.07 eV per atom and volumes by 1% on average. Its competing phases and elements may have used any of our builds. Put on one zero, their energies agreed within 0.13 meV per atom in nine of ten, but about one magnetic run in fifty ended in another state."}, "notes": ["The hull is built from a list of measured and predicted phases of these elements, in the same method. Most of those were relaxed by a learned potential and then loosely by DFT, which in a few left the potential's cell as it was.", "In our tests the cohesive energies of 22 transition metals missed by 0.4 eV per atom on average, and a compound carries its elements' errors in proportion.", "A label such as Cu1 counts that element's sites, in the structure's order.", "The formation energy is relative to fcc Cu, H₂ molecules, black P (measured enthalpies usually start from red P or else from white P, which lies higher) and O₂ molecules.", "Our list of phases has no other structure of this formula, so none was compared.", "Its gap is called direct or indirect in the zone of the magnetic cell, which is twice as large as the crystal's primitive cell and folds its bands.", "r²SCAN can choose the wrong magnetic order, or give one to a crystal that really has none."], "caution": "Some of these results are doubtful; see the notes after them.", "values": {"formation_energy_eV_per_atom": -1.552, "energy_above_hull_meV_per_atom": 1, "cohesive_energy_eV_per_atom": 4.6, "band_gap_eV": 1.18, "gap_is_direct": true, "least_direct_gap_eV": 1.18, "density_g_per_cm3": 4.07, "volume_Å3_per_atom": 10.15, "magnetic_order": "antiferromagnetic", "kind_of_order_is_decided_in_this_method": true, "net_moment_μB_per_formula_unit": 0.0, "dimensions_of_bonding": 3, "is_polar": false, "nearest_neighbours_Å": {"H–O": 1.0, "P–O": 1.5, "Cu–O": 1.9}, "neighbours": {"Cu1": "5 O (4 at 1.93 to 1.99 and 1 at 2.60 Å)", "Cu2 and Cu3": "5 O at 1.90 to 2.25 Å [more O from 2.86 Å]", "H1 and H2": "1 O at 1.00 Å, facing 1 O at 1.60 to 1.64 Å (O–H···O 163 to 172°)", "P1 and P2": "4 O at 1.50 to 1.57 Å", "O1 and O6": "1 P at 1.50 to 1.54 Å and 1 Cu at 1.90 to 1.96 Å (P–O–Cu 131 to 136°)", "O2": "2 H at 1.00 Å (108° apart) and 2 Cu at 1.97 and 2.60 Å (Cu–O–Cu 105°)", "O3, O7, O8 and O9": "1 P at 1.54 to 1.57 Å and 2 Cu at 1.93 to 2.04 Å", "O4": "1 P at 1.52 Å and 1 Cu at 2.25 Å (P–O–Cu 158°)", "O5": "1 P at 1.55 Å and 2 Cu at 1.94 and 2.21 Å"}, "shortest_distances_of_other_pairs_Å": {"Cu–Cu": 3.04}, "lowest_mixture_of_other_formulas": [{"formula": "CuHPO4", "space_group": "R-3", "share_of_atoms": 0.525, "formation_energy_eV_per_atom": -1.654, "structure_is_from": "the Materials Project"}, {"formula": "Cu9O2(PO4)4(OH)2", "space_group": "P-1", "share_of_atoms": 0.438, "formation_energy_eV_per_atom": -1.475, "structure_is_from": "the Materials Project"}, {"formula": "H2O", "space_group": "Cmc2_1", "share_of_atoms": 0.037, "formation_energy_eV_per_atom": -1.045, "structure_is_from": "the Materials Project"}], "energy_above_that_mixture_meV_per_atom": 1}, "measured": ["Measured at 293 K: a = 17.794 Å, b = 6.189 Å, c = 12.182 Å and β = 105.38° (Riou et al., Revue de Chimie Minerale 22, 776, 1985; COD 1518100). The relaxed volume is 0.5% larger. In the measured cell, the relaxed fractional coordinates put every atom but H within 0.22 Å of its measured place, and every H within 0.31 Å. A measured place of H is often rough, above all where it was found with X-rays, which hardly see H and put it too near the atom that it is bonded to.", "Measured: volume 10.33 Å³/atom (diffraction)."], "structure": {"cell": {"a": 17.834, "b": 6.181, "c": 12.169, "beta": 104.38}, "sites": [["Cu", "8f", 0.0895, 0.1887, 0.3611], ["Cu", "8f", 0.1137, 0.4082, 0.6826], ["Cu", "8f", 0.238, 0.0929, 0.9008], ["H", "8f", 0.0299, -0.0043, 0.136], ["H", "8f", 0.0466, 0.2357, 0.0951], ["P", "8f", 0.068, 0.3197, 0.9031], ["P", "8f", 0.2471, 0.1054, 0.6437], ["O", "8f", 0.0185, 0.2609, 0.6256], ["O", "8f", 0.0213, 0.1534, 0.1468], ["O", "8f", 0.0829, 0.4929, 0.324], ["O", "8f", 0.0968, 0.3834, 0.0267], ["O", "8f", 0.1109, 0.1188, 0.8723], ["O", "8f", 0.1632, 0.167, 0.6231], ["O", "8f", 0.2039, 0.2062, 0.3892], ["O", "8f", 0.215, 0.4471, 0.2293], ["O", "8f", 0.2446, 0.4036, 0.9273]], "relaxed_in": "r²SCAN", "before_relaxation": {"source": "a measured one from the Crystallography Open Database", "space_group": "C2/c", "cell": {"a": 17.794, "b": 6.189, "c": 12.182, "beta": 105.38}, "sites": [["Cu", "8f", 0.0922, 0.1822, 0.3607], ["Cu", "8f", 0.113, 0.4053, 0.6831], ["Cu", "8f", 0.25, 0.088, 0.9081], ["H", "8f", 0.022, 0.04, 0.135], ["H", "8f", 0.057, 0.25, 0.09], ["P", "8f", 0.0717, 0.3239, 0.9028], ["P", "8f", 0.2454, 0.106, 0.6423], ["O", "8f", 0.0153, 0.2719, 0.617], ["O", "8f", 0.0194, 0.1485, 0.1436], ["O", "8f", 0.0831, 0.4882, 0.3229], ["O", "8f", 0.1072, 0.3831, 0.0267], ["O", "8f", 0.1111, 0.1252, 0.8663], ["O", "8f", 0.161, 0.167, 0.6207], ["O", "8f", 0.2065, 0.2049, 0.3888], ["O", "8f", 0.2154, 0.4494, 0.231], ["O", "8f", 0.2467, 0.406, 0.9286]]}}, "notes_on_the_results": {"notes": ["DFT reaches this structure both by itself and after a learned potential has taken the relaxation's first steps. No distortion of lower symmetry was looked for, except any that an order of spins or orbitals brings, so the crystal may be unstable against one.", "Through its 5 O, Cu1 shares edges with 2 Cu, and corners with 1 Cu (Cu–O–Cu 119°) and 3 P. Through its 5 O, Cu2 shares corners with 2 Cu (Cu–O–Cu 111 to 119°) and 5 P. Through its 5 O, Cu3 shares edges with 2 Cu, and corners with 1 Cu (Cu–O–Cu 111°) and 5 P. Through its 4 O, P1 shares corners with 6 Cu. Through its 4 O, P2 shares corners with 7 Cu.", "The relaxed crystal is itself among the listed phases, one from the Materials Project, and the Materials Project or the COD lists a sample in its space group.", "Without a U, the gap in r²SCAN of a compound with moments on an open d shell can be several times too narrow."]}, "run_times": {"relaxation_and_ground_state": ["The learned potential PET-MAD, first guess at the structure, which DFT may not use (64 atoms): 18 s on 4 vCPUs (Intel Xeon).", "r²SCAN single point, 85 runs: from 9 s (64 atoms, 30 k-points, light settings) to 2.4 min (64 atoms, 30 k-points, spin-polarised, light settings) on 16 vCPUs, summing to 59 min.", "r²SCAN relaxation, 3 runs (spin-polarised): from 25 s (64 atoms, 16 k-points, 8 steps) to 66 s (128 atoms, 8 k-points, 7 steps) on 16 vCPUs (AMD EPYC), summing to 2.4 min.", "r²SCAN single point with band energies, 3 runs (128 atoms, 36 k-points, spin-polarised): from 2.3 min (bands at 31 k-points) to 5.2 min (bands at 78 k-points) on 16 vCPUs (AMD EPYC), summing to 10 min.", "Together these used 19 vCPU-hours."]}}